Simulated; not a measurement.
{"material": "amorphous Al₂SiO₅", "defect": "Ga in place of Al", "method": "These results are calculated by density functional theory, in the hybrid HSE06 unless a key names another functional. The film is modelled by 6 periodic cells, with no surface, which were chosen from 8 for a low energy, a wide gap and few dangling bonds. First the learned potential PET-MAD-S 1.6 quenched them from the melt at about 70 K/ps, with springs to keep hot anions from pairing. r²SCAN then aged each by keeping whichever of over 100 local disturbances lowered it, and r²SCAN+rVV10 relaxed it to zero stress. Plain r²SCAN then relaxed its atoms once more. Each site is a random Al atom of a cell. The film only relaxes about the defect, and isn't melted or annealed with it, so an impurity that was there during growth may be bonded otherwise. Our plane-wave PAW DFT code relaxed each charge at fixed volume and spin, first in r²SCAN (500 eV) from distorted starts and from the neighbouring charges' structures, and then in HSE06 (450 eV) from the best of those, at the k-point (¼, ¼, ¼), with Γ too for the band edges. Spin–orbit coupling and zero-point motion are left out. Charged cells have Kumagai and Oba's correction, and vertical levels that of Gake et al., both in our own code, with the film's dielectric constants from perturbation theory in r²SCAN, at Γ in one to three of its cells.", "known_error": "In our tests, mostly on vacancies, H and main-group guests in oxides and nitrides, a site's thermodynamic level in HSE06 moved by 0.05 eV in VASP at the same structures (root mean square), by 0.2 in a cell four times as large, and by 0.2 with 60% more starts, which moved a mean of six sites by 0.1. Most hardly moved, and a few by 1 eV or more. Those starts moved HSE06's vertical levels by 0.4 eV, and formation energies in both HSE06 and r²SCAN by 0.2, apart from two sites in Si₃N₄. Where we compared them, HSE06's gaps of such cells lay from about 1.5 eV under measured ones (SiO₂ and AlN) to about 1 over (Nb₂O₅), so whether a level near an edge is in a real film's gap isn't settled.", "check_against_measurements": "In HSE06, eleven vertical levels in amorphous oxides were 0.9 eV from measured absorption, photoemission and detrapping energies (root mean square), which misses our bar of 0.6, though an absorption also has the attraction that these leave out. The error in a change was 1.2 eV, against 2.1 for predicting none. HSE06's thermodynamic levels in two silicate glasses failed against redox potentials in melts: under 80% of pairs were in order, and changes were worse than predicting none. A melt compensates each charge and these cells don't, and the errors follow the defect's charge, by about 1 eV for each unit.", "warnings": ["Some of these results are doubtful; see the notes after them."], "definitions": "A level is the Fermi level at which two relaxed charges are equal in energy, whatever barrier lies between them. A vertical level keeps the atoms of its first charge, and has no attraction between electron and hole. Each method's edges are its own highest filled and lowest empty levels of the same cell with nothing added. They can be tail states, and they and the film's own traps can lie on the miscoordinated atoms that a fast quench leaves. U is the level at which a charge gains an electron less that at which it loses one. It is given only at sites where every carrier is on or beside the defect, and the spin on the Ga changes in both steps with no bond between anions made or broken, so its mean needn't be the difference of the mean levels. A carrier counts as spread if under about half of it lies in a sphere of 15 atoms' volume. So small a cell can't hold a shallow, hydrogen-like state. A state with no unpaired electron is spin-restricted. Each method has its own state of each charge, which is the lowest that it found, except that one with a spread carrier has to be 0.7 eV lower to count, and one with a carrier trapped elsewhere 0.5 eV. Charges that weren't tried can be lower, as the film itself can trap further carriers. A bond is any contact within 0.45 Å of the covalent radii's sum that no third atom bridges at over 80°. Formation energies have the Fermi level at the method's own valence edge, and exchange atoms with α-Ga and fcc Al. They leave out what the glass itself gained, where undoing the defect shows a gain. If the Ga held all the change, its formal valence would be the charge plus 3. An atom's spin or share is that in its Voronoi cell.", "charges_tried": ["+1", "0", "−1", "−2"], "site": "1 of 6", "place_angstrom": [2.96, 6.21, 1.85], "bonds_of_the_Al_that_was_there_in_r2scan": "O at 1.74, O at 1.74, O at 1.75, O at 1.80 Å", "the_host_cells_atoms_by_number_of_bonds_in_r2scan": {"Al": {"4": 12, "5": 13, "6": 3}, "O": {"2": 24, "3": 45, "4": 1}, "Si": {"4": 14}}, "structure_before_relaxing_made_from_the_r2scan_host": {"lattice_angstrom": [[10.888, -0.079, 0.118], [-0.082, 11.377, -0.015], [0.118, -0.008, 10.495]], "positions_angstrom": {"Al1": [5.5, 3.49, 6.56], "Al2": [3.25, 6.73, 4.83], "Al3": [6.66, 0.63, 7.4], "Al4": [4.6, 1.28, 4.13], "Al5": [5.58, 9.27, 8.54], "Al6": [2.95, 8.2, 7.09], "Al7": [7.07, 10.8, 4.66], "Al8": [3.41, 3.93, 8.96], "Al9": [7.32, 7.3, 9.79], "Al10": [5.55, 6.61, 2.05], "Al11": [2.22, 10.09, 4.27], "Al12": [3.29, 8.35, 0.02], "Al13": [9.61, 1.82, 4.29], "Al14": [3.8, 2.05, 1.01], "Al15": [4.62, 9.95, 5.51], "Al16": [9.02, 7.96, 2.28], "Al17": [9.33, 3.24, 0.22], "Al18": [4.74, 3.98, 3.48], "Al19": [0.73, 3.46, 8.5], "Al20": [0.29, 7.69, 0.63], "Al21": [0.45, 5.85, 3.08], "Al22": [9.62, 0.6, 8.81], "Al23": [5.57, 4.76, 10.39], "Al24": [9.42, -0.14, 6.18], "Al25": [1.47, 1.46, 10.24], "Al26": [2.8, 3.67, 5.83], "Al27": [4.69, -0.07, 9.98], "O28": [5.91, 11.35, 5.91], "O29": [1.87, 6.25, 0.49], "O30": [9.1, 10.78, 9.96], "O31": [1.72, 8.86, 0.59], "O32": [4.51, 9.3, 7.14], "O33": [0.99, 4.33, 2.47], "O34": [4.35, 5.15, 2.04], "O35": [3.22, 8.73, 5.03], "O36": [10.42, 9.11, 1.55], "O37": [6.43, 4.31, 2.99], "O38": [10.54, 5.6, 7.31], "O39": [1.7, 6.98, 6.1], "O40": [3.65, 11.17, 4.59], "O41": [5.31, 0.79, 0.88], "O42": [8.51, 4.02, 7.63], "O43": [0.67, 11.32, 0.34], "O44": [1.83, 0.62, 6.98], "O45": [5.75, 11.18, 8.64], "O46": [1.2, 3.31, 6.74], "O47": [8.55, 3.14, 4.03], "O48": [3.86, 3.46, 7.25], "O49": [7.46, 1.96, 1.91], "O50": [10.23, 4.3, 9.44], "O51": [8.65, 0.37, 4.58], "O52": [5.95, 7.41, 8.39], "O53": [0.13, 1.73, 8.78], "O54": [10.65, 5.82, 4.75], "O55": [7.1, 9.13, 9.48], "O56": [8.29, 8.26, 0.65], "O57": [6.04, 5.1, 6.8], "O58": [0.31, 7.16, 9.46], "O59": [4.07, 7.54, 1.37], "O60": [4.59, 5.35, 8.96], "O61": [3.29, 0.87, 10.16], "O62": [10.76, 2.5, 0.82], "O63": [1.71, 10.34, 2.67], "O64": [2.11, 6.65, 3.3], "O65": [5.18, 2.76, 5.01], "O66": [10.33, 6.69, 2.04], "O67": [6.23, 6.29, 0.43], "O68": [0.82, 10.29, 5.3], "O69": [8.49, 6.39, 8.93], "O70": [5.0, 6.9, 3.96], "O71": [6.0, 9.29, 4.45], "O72": [4.32, 2.37, 2.73], "O73": [2.09, 2.12, 1.46], "O74": [2.94, 7.51, 8.95], "O75": [10.37, 10.71, 7.55], "O76": [4.47, 9.56, 9.96], "O77": [8.22, 9.8, 5.94], "O78": [1.95, 5.09, 8.53], "O79": [2.09, 2.92, 9.43], "O80": [8.64, 4.15, 1.52], "O81": [7.24, 10.61, 1.37], "O82": [10.53, 1.4, 5.81], "O83": [4.4, 3.42, 10.45], "O84": [9.08, 8.65, 3.85], "O85": [10.01, 7.87, 6.25], "O86": [4.07, 6.78, 6.61], "O87": [3.51, 4.82, 4.71], "O88": [7.44, 7.35, 5.41], "O89": [6.46, 2.4, 7.64], "O90": [2.37, 2.19, 4.96], "O91": [6.1, 0.36, 3.41], "O92": [8.39, 0.65, 7.43], "O93": [6.95, 4.0, 9.73], "O94": [1.82, 9.41, 7.62], "O95": [7.05, 7.41, 2.75], "O96": [10.97, 1.81, 3.29], "O97": [8.54, 2.11, 9.55], "Si98": [5.19, 6.17, 7.63], "Si99": [6.59, 0.62, 1.87], "Si100": [9.37, 5.23, 8.34], "Si101": [0.11, 6.65, 5.99], "Si102": [1.21, 1.78, 6.04], "Si103": [7.61, 3.11, 8.62], "Si104": [8.76, 8.36, 5.39], "Si105": [0.76, 2.8, 2.06], "Si106": [6.39, 7.7, 4.22], "Si107": [1.0, 10.53, 6.9], "Si108": [7.76, 3.45, 2.67], "Si109": [1.74, 6.44, 9.34], "Si110": [7.97, 9.81, 0.13], "Si111": [0.88, 10.13, 1.33], "Ga112": [2.96, 6.21, 1.85]}}, "gap_in_hse06_ev": 5.77, "gap_in_r2scan_ev": 4.63, "levels": [{"charges": "+1/0", "above_valence_edge_in_hse06_ev": 0.75, "below_conduction_edge_in_hse06_ev": 5.02, "above_valence_edge_in_r2scan_ev": -0.02, "notes_on_hse06": ["Here a carrier lies mainly on the film's atoms beyond the defect's first neighbours at charge +1, in a trap that the film has anyway or that the defect made."]}, {"charges": "0/−1", "above_valence_edge_in_hse06_ev": 5.21, "below_conduction_edge_in_hse06_ev": 0.56, "above_valence_edge_in_r2scan_ev": 4.23}, {"charges": "−1/−2", "above_valence_edge_in_hse06_ev": 4.6, "below_conduction_edge_in_hse06_ev": 1.17, "above_valence_edge_in_r2scan_ev": 3.75}, {"charges": "0/−2", "above_valence_edge_in_hse06_ev": 4.91, "below_conduction_edge_in_hse06_ev": 0.87, "above_valence_edge_in_r2scan_ev": 3.99}], "vertical_levels": [{"from_charge": "−1", "to_charge": "0", "above_valence_edge_in_hse06_ev": 2.98, "below_conduction_edge_in_hse06_ev": 2.79}, {"from_charge": "−1", "to_charge": "−2", "above_valence_edge_in_hse06_ev": 6.5, "below_conduction_edge_in_hse06_ev": -0.73, "notes_on_hse06": ["Here it lies within the conduction band."]}, {"from_charge": "−2", "to_charge": "−1", "above_valence_edge_in_hse06_ev": 2.63, "below_conduction_edge_in_hse06_ev": 3.15}], "u_by_charge_in_hse06_ev": {"−1": -0.61}, "states_in_hse06": [{"charge": "+1", "unpaired_electrons": 1, "carriers": "some trapped elsewhere in the film", "lowest_of_the_charges_tried_at_fermi_levels": "below 0.75 eV", "formation_energy_in_r2scan_ev": 3.06, "correction_included_in_hse06_ev": 0.33, "bonds_of_the_added_Ga": "O at 1.81, O at 1.82, O at 1.83, O at 1.91 Å", "atoms_with_most_spin": [{"atom": "O53", "spin": 0.81, "from_the_added_atom_angstrom": 6.6, "bonds": "Al at 1.80, Al at 1.92 Å"}, {"atom": "O97", "spin": 0.12, "from_the_added_atom_angstrom": 7.3, "bonds": "Si at 1.67, Al at 1.87, Al at 2.00 Å"}], "unpaired_electrons_tried_in_either_method": [1], "starts": {"HSE06": 3, "r²SCAN": 8}, "largest_force_ev_per_angstrom": 0.027, "relaxed_positions_of_atoms_that_moved_over_0.15_angstrom": {"Al19": [0.74, 3.62, 8.42], "Al22": [9.5, 0.51, 8.73], "Al25": [1.68, 1.47, 10.43], "O44": [1.69, 0.73, 7.13], "O53": [-0.21, 1.95, 8.46], "O61": [3.39, 0.86, 10.32], "O62": [10.88, 2.5, 0.72], "O79": [2.02, 2.73, 9.23], "O93": [6.91, 3.9, 9.85]}}, {"charge": "0", "unpaired_electrons": 0, "lowest_of_the_charges_tried_at_fermi_levels": "above 0.75 eV and below 4.91 eV", "formation_energy_in_r2scan_ev": 3.04, "bonds_of_the_added_Ga": "O at 1.81, O at 1.82, O at 1.83, O at 1.92 Å", "unpaired_electrons_tried_in_either_method": [0], "starts": {"HSE06": 1, "r²SCAN": 9}, "largest_force_ev_per_angstrom": 0.027}, {"charge": "−1", "unpaired_electrons": 1, "carriers": "on or beside the defect", "formation_energy_in_r2scan_ev": 7.27, "correction_included_in_hse06_ev": 0.19, "bonds_of_the_added_Ga": "O at 1.92, O at 1.94, O at 2.04, O at 2.10 Å", "atoms_with_most_spin": [{"atom": "Ga112", "spin": 0.51}, {"atom": "O34", "spin": 0.14, "from_the_added_atom_angstrom": 2.1, "bonds": "Al at 1.82, Al at 1.91, Al at 1.97, Ga at 2.10 Å"}], "unpaired_electrons_tried_in_either_method": [1], "starts": {"HSE06": 1, "r²SCAN": 12}, "largest_force_ev_per_angstrom": 0.043, "relaxed_positions_of_atoms_that_moved_over_0.15_angstrom": {"Al10": [5.57, 6.76, 1.94], "Al13": [9.75, 1.68, 4.24], "O29": [1.76, 6.47, 0.43], "O31": [1.72, 8.98, 0.49], "O33": [0.75, 4.25, 2.63], "O34": [4.91, 5.06, 1.92], "O37": [6.62, 4.08, 3.42], "O47": [8.9, 3.1, 3.95], "O65": [5.09, 2.68, 5.12], "O67": [6.28, 6.42, 0.34], "O96": [11.08, 1.55, 3.21], "Si108": [7.88, 3.38, 2.75], "Ga112": [2.95, 5.78, 1.79]}}, {"charge": "−2", "unpaired_electrons": 0, "carriers": "on or beside the defect", "lowest_of_the_charges_tried_at_fermi_levels": "above 4.91 eV", "formation_energy_in_r2scan_ev": 11.02, "correction_included_in_hse06_ev": 0.87, "bonds_of_the_added_Ga": "O at 1.99, O at 1.99, Al at 2.66 Å", "other_minima": [{"uncorrected_energy_over_this_in_hse06_ev": 0.22, "unpaired_electrons": 0}], "unpaired_electrons_tried_in_either_method": [0, 2], "starts": {"HSE06": 2, "r²SCAN": 17}, "largest_force_ev_per_angstrom": 0.043, "relaxed_positions_of_atoms_that_moved_over_0.15_angstrom": {"Al9": [7.41, 7.41, 9.54], "Al10": [5.68, 6.76, 1.75], "Al13": [9.71, 1.68, 4.26], "Al17": [9.2, 3.34, 0.27], "Al18": [4.76, 4.13, 3.19], "Al23": [5.69, 4.83, 10.46], "Al26": [3.09, 3.42, 5.71], "O29": [1.81, 6.41, 0.51], "O33": [0.73, 4.27, 2.58], "O34": [5.47, 5.01, 1.76], "O37": [6.45, 3.8, 3.66], "O47": [8.84, 3.1, 3.99], "O52": [6.01, 7.49, 8.22], "O55": [7.14, 9.23, 9.37], "O62": [10.63, 2.56, 0.85], "O65": [4.82, 2.46, 5.36], "O67": [6.36, 6.52, 0.15], "O69": [8.56, 6.47, 8.72], "O80": [8.39, 4.15, 1.59], "O87": [3.65, 4.74, 4.67], "O90": [2.24, 2.11, 4.9], "O96": [11.02, 1.57, 3.2], "Si108": [7.75, 3.34, 2.84], "Ga112": [2.87, 5.51, 1.93]}}], "notes_on_the_results": {"warnings": ["HSE06 often shares a hole between two O in silica, as at five of our six sites of Al there, where spin resonance finds it on one."]}}